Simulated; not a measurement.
{"formula": "TiMoGe4", "space_group": "C2/m", "property": "electric field gradients and quadrupole couplings", "method": {"name": "r²SCAN", "program": "dft", "known_error": "In our tests on 74 crystals, 83 quadrupole couplings of various elements lay typically 10% from the measured ones, and within 25% four times in five, though small ones can be far off."}, "notes": ["The gradients are for atoms at rest. Vzz is the tensor's principal value of largest size. A coupling is the size of eQVzz/h, for the isotope's tabulated quadrupole moment Q (Stone, IAEA, INDC(NDS)-0833, 2021). A site's number counts its element's sites in the structure's order."], "caution": "Some of these results are doubtful; see the notes after them.", "structure": {"cell": {"a": 8.996, "b": 3.308, "c": 6.719, "beta": 111.81}, "sites": [["Ti", "2a", 0, 0, 0], ["Mo", "2c", 0, 0, 0.5], ["Ge", "4i", 0.3377, 0, 0.6661], ["Ge", "4i", 0.3383, 0, 0.1745]], "relaxed_in": "r²SCAN", "starting_structure": "a calculated one from the Alexandria database"}, "values": {"sites": {"Ti": {"Vzz_1e21_V_per_m2": -1.47, "asymmetry": 0.46, "Vzz_axis": "along b", "isotope": "49Ti", "quadrupole_coupling_size_MHz": 8.77, "highest_NQR_line_MHz": 1.84}, "Mo": {"Vzz_1e21_V_per_m2": -1.94, "asymmetry": 0.34, "isotope": "95Mo", "quadrupole_coupling_size_MHz": 1.03, "highest_NQR_line_MHz": 0.304}, "Ge1": {"Vzz_1e21_V_per_m2": -1.86, "asymmetry": 0.02, "isotope": "73Ge", "quadrupole_coupling_size_MHz": 8.81, "highest_NQR_line_MHz": 1.47}, "Ge2": {"Vzz_1e21_V_per_m2": 1.06, "asymmetry": 0.21, "isotope": "73Ge", "quadrupole_coupling_size_MHz": 5.01, "highest_NQR_line_MHz": 0.831}}}, "ground_state": {"method": "r²SCAN", "program": "dft", "energy_above_hull_meV_per_atom": 112, "magnetic_order": "none"}, "notes_on_the_results": {"notes": ["At Mo, Ge1 and Ge2, a coarser mesh of k-points may change the gradient by up to a quarter, or by 0.04 × 10²¹ V/m² where it is small."]}, "run_times": {"this_property": ["r²SCAN single point with electric field gradients, 2 runs (6 atoms): 15 s (2,304 k-points) and 29 s (4,500 k-points) on 16 vCPUs (AMD EPYC)."]}}